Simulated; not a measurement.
{"formula": "LaRh2P2", "space_group": "P4/nmm", "property": "Raman spectrum", "method": {"name": "harmonic modes at Γ, from force constants by perturbation theory in r²SCAN", "program": "The DFT code, with our own scripts for the modes and their symmetries", "known_error": "In our tests on 8 metals, half of 23 measured Raman lines were met within 2.1%, but three were 13 to 15% off."}, "notes": ["Only a few kinds of bond are examined in naming a mode's motion, so it may also stretch others.", "The lines' areas aren't calculated.", "The k-points can move a metal's low modes far: in our tests a denser mesh raised one by half in one metal, and made a large imaginary one real in another."], "caution": "Some of these results are doubtful; see the notes after them.", "structure": {"origin_choice": 2, "cell": {"a": 4.201, "c": 9.608}, "sites": [["La", "2c", 0.25, 0.25, 0.2581], ["Rh", "2a", 0.75, 0.25, 0], ["Rh", "2c", 0.25, 0.25, 0.6093], ["P", "2b", 0.75, 0.25, 0.5], ["P", "2c", 0.25, 0.25, 0.8632]], "relaxed_in": "r²SCAN", "starting_structure": "a calculated one from the Materials Project"}, "values": {"lines_allowed_by_symmetry": 10, "strongest_line_cm-1": null, "strongest_line_percent_of_area": null, "strongest_line_efficiency_1e-9_per_cm_per_sr": null, "total_efficiency_1e-9_per_cm_per_sr": null, "lines": [{"frequency_cm-1": 103, "symmetry": "Eg", "kinetic_energy_and_motion": "La 93%"}, {"frequency_cm-1": 127, "symmetry": "B1g", "kinetic_energy_and_motion": "Rh 100%"}, {"frequency_cm-1": 128, "symmetry": "A1g", "kinetic_energy_and_motion": "La 99%"}, {"frequency_cm-1": 143, "symmetry": "Eg", "kinetic_energy_and_motion": "Rh 98%"}, {"frequency_cm-1": 155, "symmetry": "Eg", "kinetic_energy_and_motion": "Rh 76%, P 20%"}, {"frequency_cm-1": 185, "symmetry": "A1g", "kinetic_energy_and_motion": "Rh 97%"}, {"frequency_cm-1": 251, "symmetry": "Eg", "kinetic_energy_and_motion": "P 96%; stretches Rh–P"}, {"frequency_cm-1": 275, "symmetry": "B1g", "kinetic_energy_and_motion": "P 100%"}, {"frequency_cm-1": 337, "symmetry": "A1g", "kinetic_energy_and_motion": "P 97%; stretches Rh–P"}, {"frequency_cm-1": 360, "symmetry": "Eg", "kinetic_energy_and_motion": "P 80%, Rh 20%; stretches Rh–P"}], "optical_modes_by_where_symmetry_allows_them": {"Raman": "3A1g + 2B1g + 5Eg", "infrared": "4A2u + 4Eu"}}, "ground_state": {"method": "r²SCAN", "program": "dft", "energy_above_hull_meV_per_atom": 2, "magnetic_order": "none"}, "notes_on_the_results": {"notes": ["In r²SCAN the crystal has no gap, so any laser would be in resonance.", "A separate calculation of its harmonic spectrum, by frozen waves, found no imaginary mode at its own wavevectors."]}, "run_times": {"this_property": ["r²SCAN DFPT Γ-point phonons with their ground state (10 atoms, 576 k-points): 6.3 min on 16 vCPUs (AMD EPYC)."]}}